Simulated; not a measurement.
{"formula": "Ba2ScV3O11", "space_group": "P2_1/c", "property": "spin–orbit splittings at the band edges", "method": {"name": "r²SCAN with spin–orbit coupling", "program": "dft", "known_error": "In our tests on 11 semiconductors with no atom heavier than tellurium, r²SCAN's split-off energies were typically 5% under the measured ones (in Carrier and Wei, arXiv:cond-mat/0403409), while its gaps are usually too narrow, and its spin splittings have had only one test against measurement (Sakano et al., arXiv:1205.3005)."}, "notes": ["The bands, and so the gap, were made self-consistent with spin–orbit coupling, with no atom moved.", "The crystal has an inversion, which with time reversal keeps every level twofold, so no band's spins are split.", "Coordinates of k are in the reciprocal axes of the conventional cell.", "The remaining notes are on the crystal's structure and ground state.", "In our tests on thirteen oxides of pentavalent V, the gap in r²SCAN was from 13% narrower than the measured one to 30% wider, and more often wider."], "caution": "The crystal's structure or ground state is in some doubt; see the notes after the results.", "values": {"r²SCAN_gap_without_the_coupling_eV": 3.58, "r²SCAN_gap_with_the_coupling_eV": 3.58, "valence_top_at": "near k = (0.5, 0.5, −0.04)", "conduction_bottom_at": "near k = (0, 0.33, 0)", "valence_spin_splitting_meV": 0, "valence_spin_splitting_coefficient_α_eV_Å": 0, "conduction_spin_splitting_meV": 0, "conduction_spin_splitting_coefficient_α_eV_Å": 0}, "structure": {"cell": {"a": 12.024, "b": 7.664, "c": 11.356, "beta": 103.1}, "sites": [["Ba", "4e", 0.0559, 0.2435, 0.3897], ["Ba", "4e", 0.2745, 0.7322, 0.9431], ["Sc", "4e", 0.4977, 0.541, 0.7635], ["V", "4e", 0.1868, 0.0134, 0.1699], ["V", "4e", 0.1936, 0.0257, 0.6725], ["V", "4e", 0.4061, 0.2504, 0.9552], ["O", "4e", 0.1119, 0.5656, 0.7652], ["O", "4e", 0.1197, 0.5599, 0.0429], ["O", "4e", 0.123, 0.559, 0.5335], ["O", "4e", 0.1346, 0.5495, 0.2812], ["O", "4e", 0.1674, 0.2551, 0.6624], ["O", "4e", 0.2842, 0.138, 0.4303], ["O", "4e", 0.3237, 0.565, 0.7073], ["O", "4e", 0.3338, 0.5348, 0.1966], ["O", "4e", 0.3796, 0.0426, 0.9732], ["O", "4e", 0.4722, 0.2274, 0.3293], ["O", "4e", 0.5015, 0.1694, 0.5864]], "relaxed_in": "r²SCAN", "starting_structure": "a calculated one from the Materials Project"}, "ground_state": {"method": "r²SCAN", "program": "dft", "energy_above_hull_meV_per_atom": 12, "magnetic_order": "none"}, "notes_on_the_results": {"notes": ["Without the coupling, neither edge is a threefold level that lies clear of the other bands, so no split-off energy is given.", "The remaining notes are on the crystal's structure and ground state.", "The crystal's relaxation moved far from the starting structure."]}, "run_times": {"this_property": ["r²SCAN+SOC single point with band energies (68 atoms, 12 k-points, with a search for the band edges over many further k-points): 89 s on 16 vCPUs (AMD EPYC)."]}}